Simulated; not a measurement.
{"series": "Crystals in P4/mbm with 2+4 Ta and 4 X in the primitive cell: Hall coefficients", "what_changes": "the element X, and at times its site or the structure's type", "about": "These values are gathered from the members' own records, and the series may have further members that aren't given here. A pair of members is compared in the methods that have both. The methods disagree on it if two put it in opposite orders, each by more than any stated margin, and it's otherwise too close to tell if one is within that margin. Signs are counted likewise. A percentage is null where the mean size is within the margin. Agreement between methods doesn't show that they're right.", "quantities": [{"quantity": "the mean weak-field Hall coefficient at 295 K, for equal mean free paths, in 1e-10 m³/C", "methods_and_checks": ["Plane-wave PAW DFT, on perfect crystals at zero pressure, some of which may really be disordered, or stable only at another pressure or temperature. The main method is r²SCAN. Every method takes the main one's 0 K lattice. The transport is semiclassical, and the scattering isn't calculated: all states are assumed to have equal paths. The mean is a third of the Hall tensor's trace, and is negative for electrons. Our Hall coefficients missed their lab check, which was fixed beforehand for equal paths. In 15 nonmagnetic compounds at room temperature, two of them silicides and none an aluminide, the main method's differed from the measured ones by a median 59%, with one sign wrong, and 5 of 14 elements' signs were wrong too. For equal times the compounds' differed by 57%, with no sign wrong. With the phonons' own scattering they differed by 39%, with no sign wrong, in the 14 that gave a value. Most of the measurements are of films or were read off figures, and three doubtful ones were left out. Other studies of three of our worst misses, which we looked for only afterwards, differ from those used by up to tenfold and lie nearer to ours, so these figures may overstate our errors up to twofold."], "members": [{"member": "Ta3Be2 (P4/mbm)", "note": "In HSE06 the program warned of a possible lower state, with a gap or unpaired spins, though true metals can get that warning too. None was searched for.", "r²SCAN": 1.49, "PBEsol": 1.67, "LAK": 1.35, "HSE06": 1.26, "r²SCAN with spin–orbit coupling": 1.42}, {"member": "Ta3B2 (P4/mbm)", "note": "In HSE06 the program warned of a possible lower state, with a gap or unpaired spins, though true metals can get that warning too. None was searched for.", "r²SCAN": 2.8, "PBEsol": 2.55, "LAK": 2.96, "HSE06": 2.93, "r²SCAN with spin–orbit coupling": 2.4}, {"member": "Ta3Ga2 (P4/mbm)", "note": "In HSE06 the program warned of a possible lower state, with a gap or unpaired spins, though true metals can get that warning too. None was searched for. In r²SCAN its ρλ differs 2.3-fold between directions, so a polycrystal's Hall coefficient can lie far from this mean.", "r²SCAN": 2.3, "PBEsol": 2.52, "LAK": 2.56, "HSE06": 2.52, "r²SCAN with spin–orbit coupling": 2.54}], "agreement": {"margin": 0.05, "all methods": {"on_each_member's_sign": {"agree": 3, "disagree": 0}, "on_each_pair's_order": {"agree": 2, "disagree": 1}}, "PBEsol against r²SCAN": {"on_each_member's_sign": {"agree": 3, "disagree": 0}, "on_each_pair's_order": {"agree": 2, "disagree": 0, "too_close_to_tell": 1}, "mean_difference": 0.05, "mean_absolute_difference_as_percent_of_the_mean_size": 9.9, "mean_absolute_difference_in_changes_between_members_as_percent_of_their_mean_size": 35.9}, "LAK against r²SCAN": {"on_each_member's_sign": {"agree": 3, "disagree": 0}, "on_each_pair's_order": {"agree": 3, "disagree": 0}, "mean_difference": 0.0933, "mean_absolute_difference_as_percent_of_the_mean_size": 8.5, "mean_absolute_difference_in_changes_between_members_as_percent_of_their_mean_size": 30.5}, "HSE06 against r²SCAN": {"on_each_member's_sign": {"agree": 3, "disagree": 0}, "on_each_pair's_order": {"agree": 3, "disagree": 0}, "mean_difference": 0.04, "mean_absolute_difference_as_percent_of_the_mean_size": 8.8, "mean_absolute_difference_in_changes_between_members_as_percent_of_their_mean_size": 34.4}, "r²SCAN with spin–orbit coupling against r²SCAN": {"on_each_member's_sign": {"agree": 3, "disagree": 0}, "on_each_pair's_order": {"agree": 2, "disagree": 1}, "mean_difference": -0.0767, "mean_absolute_difference_as_percent_of_the_mean_size": 10.8, "mean_absolute_difference_in_changes_between_members_as_percent_of_their_mean_size": 48.9}}}, {"quantity": "the mean weak-field Hall coefficient at 295 K, for equal relaxation times, in 1e-10 m³/C", "methods_and_checks": ["Plane-wave PAW DFT, on perfect crystals at zero pressure, some of which may really be disordered, or stable only at another pressure or temperature. The main method is r²SCAN. Every method takes the main one's 0 K lattice. The transport is semiclassical, and the scattering isn't calculated: all states are assumed to have equal times. The mean is a third of the Hall tensor's trace, and is negative for electrons. Our Hall coefficients missed their lab check, which was fixed beforehand for equal paths. In 15 nonmagnetic compounds at room temperature, two of them silicides and none an aluminide, the main method's differed from the measured ones by a median 59%, with one sign wrong, and 5 of 14 elements' signs were wrong too. For equal times the compounds' differed by 57%, with no sign wrong. With the phonons' own scattering they differed by 39%, with no sign wrong, in the 14 that gave a value. Most of the measurements are of films or were read off figures, and three doubtful ones were left out. Other studies of three of our worst misses, which we looked for only afterwards, differ from those used by up to tenfold and lie nearer to ours, so these figures may overstate our errors up to twofold."], "members": [{"member": "Ta3Be2 (P4/mbm)", "note": "In HSE06 the program warned of a possible lower state, with a gap or unpaired spins, though true metals can get that warning too. None was searched for.", "r²SCAN": 0.896, "PBEsol": 0.9, "LAK": 0.806, "HSE06": 0.823, "r²SCAN with spin–orbit coupling": 0.813}, {"member": "Ta3B2 (P4/mbm)", "note": "In HSE06 the program warned of a possible lower state, with a gap or unpaired spins, though true metals can get that warning too. None was searched for.", "r²SCAN": 2.47, "PBEsol": 2.23, "LAK": 2.77, "HSE06": 2.81, "r²SCAN with spin–orbit coupling": 1.89}, {"member": "Ta3Ga2 (P4/mbm)", "note": "In HSE06 the program warned of a possible lower state, with a gap or unpaired spins, though true metals can get that warning too. None was searched for. In r²SCAN its ρλ differs 2.3-fold between directions, so a polycrystal's Hall coefficient can lie far from this mean.", "r²SCAN": 2.29, "PBEsol": 2.1, "LAK": 2.49, "HSE06": 2.66, "r²SCAN with spin–orbit coupling": 1.68}], "agreement": {"margin": 0.05, "all methods": {"on_each_member's_sign": {"agree": 3, "disagree": 0}, "on_each_pair's_order": {"agree": 3, "disagree": 0}}, "PBEsol against r²SCAN": {"on_each_member's_sign": {"agree": 3, "disagree": 0}, "on_each_pair's_order": {"agree": 3, "disagree": 0}, "mean_difference": -0.142, "mean_absolute_difference_as_percent_of_the_mean_size": 7.7, "mean_absolute_difference_in_changes_between_members_as_percent_of_their_mean_size": 15.5}, "LAK against r²SCAN": {"on_each_member's_sign": {"agree": 3, "disagree": 0}, "on_each_pair's_order": {"agree": 3, "disagree": 0}, "mean_difference": 0.137, "mean_absolute_difference_as_percent_of_the_mean_size": 10.4, "mean_absolute_difference_in_changes_between_members_as_percent_of_their_mean_size": 24.8}, "HSE06 against r²SCAN": {"on_each_member's_sign": {"agree": 3, "disagree": 0}, "on_each_pair's_order": {"agree": 3, "disagree": 0}, "mean_difference": 0.212, "mean_absolute_difference_as_percent_of_the_mean_size": 13.8, "mean_absolute_difference_in_changes_between_members_as_percent_of_their_mean_size": 28.1}, "r²SCAN with spin–orbit coupling against r²SCAN": {"on_each_member's_sign": {"agree": 3, "disagree": 0}, "on_each_pair's_order": {"agree": 3, "disagree": 0}, "mean_difference": -0.424, "mean_absolute_difference_as_percent_of_the_mean_size": 22.5, "mean_absolute_difference_in_changes_between_members_as_percent_of_their_mean_size": 33.5}}}, {"quantity": "the transverse magnetoresistance at 295 K, in 10 T and for a path of 10 nm, in %", "methods_and_checks": ["Plane-wave PAW DFT, on perfect crystals at zero pressure, some of which may really be disordered, or stable only at another pressure or temperature. The main method is r²SCAN. Every method takes the main one's 0 K lattice. The transport is semiclassical, and the scattering isn't calculated: all states are assumed to have equal paths. It's a mean over three axes at right angles, and has no lab check."], "members": [{"member": "Ta3Be2 (P4/mbm)", "note": "In HSE06 the program warned of a possible lower state, with a gap or unpaired spins, though true metals can get that warning too. None was searched for.", "r²SCAN": 1.1, "PBEsol": 1.4, "LAK": 0.79, "HSE06": 0.75, "r²SCAN with spin–orbit coupling": 1.8}, {"member": "Ta3B2 (P4/mbm)", "note": "In HSE06 the program warned of a possible lower state, with a gap or unpaired spins, though true metals can get that warning too. None was searched for.", "r²SCAN": 1.7, "PBEsol": 1.7, "LAK": 1.6, "HSE06": 1.6, "r²SCAN with spin–orbit coupling": 1.4}, {"member": "Ta3Ga2 (P4/mbm)", "note": "In HSE06 the program warned of a possible lower state, with a gap or unpaired spins, though true metals can get that warning too. None was searched for.", "r²SCAN": 1.3, "PBEsol": 1.3, "LAK": 1.2, "HSE06": 1.2, "r²SCAN with spin–orbit coupling": 1.0}], "agreement": {"margin": 0.01, "all methods": {"on_each_member's_sign": {"agree": 3, "disagree": 0}, "on_each_pair's_order": {"agree": 1, "disagree": 2}}, "PBEsol against r²SCAN": {"on_each_member's_sign": {"agree": 3, "disagree": 0}, "on_each_pair's_order": {"agree": 2, "disagree": 1}, "mean_difference": 0.1, "mean_absolute_difference_as_percent_of_the_mean_size": 7.3, "mean_absolute_difference_in_changes_between_members_as_percent_of_their_mean_size": 50.0}, "LAK against r²SCAN": {"on_each_member's_sign": {"agree": 3, "disagree": 0}, "on_each_pair's_order": {"agree": 3, "disagree": 0}, "mean_difference": -0.17, "mean_absolute_difference_as_percent_of_the_mean_size": 12.4, "mean_absolute_difference_in_changes_between_members_as_percent_of_their_mean_size": 35.0}, "HSE06 against r²SCAN": {"on_each_member's_sign": {"agree": 3, "disagree": 0}, "on_each_pair's_order": {"agree": 3, "disagree": 0}, "mean_difference": -0.183, "mean_absolute_difference_as_percent_of_the_mean_size": 13.4, "mean_absolute_difference_in_changes_between_members_as_percent_of_their_mean_size": 41.7}, "r²SCAN with spin–orbit coupling against r²SCAN": {"on_each_member's_sign": {"agree": 3, "disagree": 0}, "on_each_pair's_order": {"agree": 1, "disagree": 2}, "mean_difference": 0.0333, "mean_absolute_difference_as_percent_of_the_mean_size": 31.7, "mean_absolute_difference_in_changes_between_members_as_percent_of_their_mean_size": 166.7}}}]}